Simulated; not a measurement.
{"formula": "LiCaAs", "space_group": "Pnma", "property": "elastic stiffness", "method": {"name": "r²SCAN, from the stresses under strains of about 1% with the atoms relaxed, at 0 K", "program": "dft", "known_error": "In our tests of r²SCAN on semiconductors and insulators without moments, the bulk modulus was typically 6% from the measured one (167 crystals), and the shear modulus 4%, mostly too high (57)."}, "notes": ["The constants are the independent ones, in Voigt's notation, with x along a and y in the plane of a and b.", "The first three moduli are a polycrystal's, as Hill's means of Reuss's and Voigt's bounds, and they give the sound speeds and the Debye temperature. The hydrostatic bulk modulus is a single crystal's, in the limit of zero pressure. The minimum conductivity is Cahill's estimate of what vibrations alone would carry in the same solid fully disordered, at high temperature, and isn't the crystal's.", "An elastically stable crystal can still have unstable vibrations.", "The remaining notes are on the crystal's structure and ground state.", "The gap in r²SCAN is typically 20 to 30% too narrow, by our tests."], "values": {"bulk_modulus_GPa": 45.7, "shear_modulus_GPa": 36.5, "young_modulus_GPa": 86.6, "poisson_ratio": 0.18, "elastically_stable": true, "elastic_constants_GPa": {"C11": 109, "C12": 20.7, "C13": 16.6, "C22": 111, "C23": 38.8, "C33": 58.4, "C44": 48.7, "C55": 34.1, "C66": 44.0}, "density_g_per_cm3": 3.3, "hydrostatic_bulk_modulus_GPa": 43.7, "bulk_modulus_bounds_GPa": [43.7, 47.8], "shear_modulus_bounds_GPa": [34.3, 38.8], "universal_anisotropy_index": 0.77, "bulk_over_shear_modulus": 1.25, "young_moduli_along_x_y_z_GPa": [103, 84.3, 44.0], "linear_compressibilities_along_x_y_z_per_TPa": [6.57, 3.19, 13.1], "longitudinal_sound_speed_km_per_s": 5.35, "transverse_sound_speed_km_per_s": 3.33, "mean_sound_speed_km_per_s": 3.67, "debye_temperature_K": 399, "minimum_lattice_thermal_conductivity_W_per_m_K": 0.89}, "structure": {"cell": {"a": 7.225, "b": 4.301, "c": 7.905}, "sites": [["Li", "4c", 0.1468, 0.25, 0.0679], ["Ca", "4c", 0.0153, 0.25, 0.6968], ["As", "4c", 0.268, 0.25, 0.3966]], "relaxed_in": "r²SCAN", "starting_structure": "a calculated one from the Materials Project"}, "ground_state": {"method": "r²SCAN", "program": "dft", "energy_above_hull_meV_per_atom": 0, "magnetic_order": "none"}, "run_times": {"this_property": ["r²SCAN relaxation in a fixed cell for the elastic constants, 7 runs (12 atoms, 90 k-points): from 7 s (1 step) to 12 s (4 steps) on 16 vCPUs (AMD EPYC), summing to 69 s."]}}